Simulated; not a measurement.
{"formula": "K2As", "space_group": "R-3m", "property": "refractive index and optical absorption", "method": {"name": "r²SCAN+rVV10 by independent particles, moved to HSE06's gap, without excitons, local fields, phonons or spin–orbit coupling", "program": "dft", "known_error": "In our tests on 54 crystals with direct gaps over 1.2 eV, it missed the refractive index measured below the gap by 3% on average, while Abbe numbers were about a quarter too high, and absorption near the edge was often only half the measured."}, "notes": ["Local fields, which are strong in a molecule or a molecular ion, would lower the index most along its bonds, and can halve the birefringence.", "Coordinates of k are in the reciprocal axes of the conventional cell."], "caution": "Some of these results are doubtful; see the notes after them.", "structure": {"cell": {"a": 5.578, "c": 21.969}, "sites": [["K", "6c", 0, 0, 0.1416], ["K", "6c", 0, 0, 0.2963], ["As", "6c", 0, 0, 0.4415]], "relaxed_in": "r²SCAN+rVV10", "starting_structure": "a calculated one from the Alexandria database"}, "values": {"refractive_index_at_long_wavelengths": 2.57, "electronic_permittivity": 6.63, "refractive_index_at_589_nm": 2.65, "refractive_index_at_589_nm_by_polarisation": {"across c": 2.22, "along c": 3.36}, "birefringence_at_long_wavelengths": 0.216, "birefringence_at_589_nm": 1.136, "abbe_number": null, "onset_of_direct_absorption_at_1_per_μm_eV": 0.68, "onset_above_band_gap_eV": 0.15, "onset_of_direct_absorption_at_10_per_μm_eV": 2.17, "direct_absorption_at_589_nm_per_μm": 9.0, "efficiency_of_an_ideal_solar_cell_0.5_μm_thick_by_direct_absorption_percent": 14.6}, "ground_state": {"method": "r²SCAN+rVV10", "program": "dft", "energy_above_hull_meV_per_atom": 21, "magnetic_order": "none"}, "notes_on_the_results": {"notes": ["Every transition is moved up by 0.30 eV, which makes the least direct gap 0.67 eV, as in HSE06. The band gap in HSE06 is 0.53 eV, and without phonons nothing is absorbed between the two.", "The transition across r²SCAN+rVV10's least direct gap, at the zone-boundary point k = (0, 0, 1.5), is allowed: its Kane energy 2|p|²/m is 1.14 eV, as a mean over polarisations (1.7 across c and 0.00 along c). That is summed over the 2 transitions within about 0.03 eV of the lowest.", "Some polarisation reaches 1 per μm at 0.67 eV, and at 1.05 eV all of them do, a spread of 0.38 eV. By axis, it is first reached at 0.67 eV across c and 1.05 eV along c.", "Up to 8 eV, the mean ε₂, smoothed by 0.1 eV, has peaks of 2.3 at 0.9 eV, 5.1 at 2.5 eV and 9.8 at 4.4 eV.", "Light of 589 nm lies above the direct gap, so the index there is the real part of a complex one, which we haven't tested and which can change fast with the wavelength. The mean index doesn't rise from 656 nm to 486, where it is 2.57 and 2.38, so it has no Abbe number.", "Sunlight (AM1.5G) offers 66.0 mA/cm² above the band gap of 0.53 eV, of which a film 500 nm thick on a mirror, with no reflection at its front, absorbs 60.3 by direct transitions. With only the radiative loss of a perfect absorber with that gap, a film's efficiency would be 14.6%.", "Spin–orbit coupling, which is left out, narrows the band gap by 0.07 eV, and may move the onsets by as much.", "The onsets share the error of HSE06's gap. In our tests on 27 semiconductors to which it gave under 1 eV, HSE06 missed the measured gap by 0.2 eV on average.", "The remaining notes are on the crystal's structure and ground state.", "In r²SCAN+rVV10, a gap as narrow as this crystal's is often half the real one, or less."]}, "run_times": {"this_property": ["HSE06 single point with band energies, 2 runs (6 atoms, 108 k-points): 20 s (bands at 2 k-points) and 35 s (bands at 3 k-points) on 16 vCPUs (Intel Xeon).", "r²SCAN+rVV10 single point with independent-particle optics (6 atoms, 196 k-points, 68 bands, k·p interpolation between the k-points): 35 s on 4 vCPUs (Intel Xeon).", "r²SCAN+rVV10 single point with independent-particle optics (6 atoms, 196 k-points, 1 k-point for the optics, 9 empty bands): 18 s on 4 vCPUs (Intel Xeon).", "Together these used 18 vCPU-minutes."]}}